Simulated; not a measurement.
{"step": "Mo(PF2)(PF3)2* → Mo(PF2)(PF3)* + PF3*", "face": "Mo(110)", "about": "Part of a network of reactions for the thermal atomic layer deposition of Mo on itself. The slab was cut from the crystal at rev-vdW-DF2's lattice (a = 3.149 Å), and is 6.7 Å thick, with its lowest 50% of atoms held. In rev-vdW-DF2's tests of this slab with Cl, CO and an adatom, a finer k-mesh than the energies' moved an energy of adsorption by up to 0.03 eV (1.5%), a wider cell (where the site was the same) by 0.02 eV (0.8%), and more held layers by 0.02 eV (0.9%), where the percentages are of those energies' mean size. ", "method": "Plane-wave PAW DFT in our DFT code. rev-vdW-DF2 made the structures and vibrations, from starts that learned potentials proposed, and r²SCAN+rVV10, optB88-vdW and RPBE are single points on those structures. optB88-vdW is close kin to rev-vdW-DF2, so their agreement shows little, and RPBE has no dispersion, so it binds large fragments too weakly. A star marks what is adsorbed. Each fragment is alone in its cell on a clean face, where a film that grows is crowded and rough. Energies are electronic, with no zero-point energy unless they say so. The slab is Mo100, with its lowest 50 atoms held, in a cell of 1.75 nm² by 25 Å, with a dipole correction. Its k-mesh is 2×2 shifted for structures and 3×3 for energies, which are extrapolated from a Gaussian smearing of 0.2 eV. Each energy had a search for lower electronic states. rev-vdW-DF2's also tested for a magnet, and the other methods have spin only where it found one. Wavenumbers are with the slab held still, so by the reduced mass the stretch of a bond to one of its atoms is too low, by up to about half where that atom is much the lighter. Reactants and products are each at their lowest found, and apart, from runs that aren't among those timed here. Atoms count as bonded within 1.22 times the sum of their covalent radii plus 0.1 Å, and hollows of different stacking aren't told apart.", "search": "The learned potential PET-MAD began 36 scans and 80 guesses with the bonds half made, and refined the lowest, which it also tried at 24 other places. Another learned potential climbed from 32 copies of the lowest tops. DFT tried 3 of the lowest paths, and a lower one may exist. Moves between sites and conformers are taken to be faster than the step. One calculator jumped between all these structures, which is the likely cause of any warning on its trajectory's energy.", "known_errors": ["Against 15 barriers of small molecules on Ru, Rh, Ir and NiAl, derived from measurements (three are those of functionals that match molecular beams, one of them RPBE), the mean absolute error was 0.41 eV (46% of the mean size) in rev-vdW-DF2, 0.50 (55%) in r²SCAN+rVV10, 0.35 (39%) in optB88-vdW and 0.16 (18%) in RPBE. On average rev-vdW-DF2 put the 7 from the gas 0.56 eV (77%) too low, the 5 splittings on the surface 0.29 eV (31%) too low and the 3 recombinations 0.28 eV (22%) too high. In rev-vdW-DF2, 29 differences between them of over 0.2 eV (0.87 on average) were 58% off, and 86% had the right sign. So rev-vdW-DF2 missed our pass mark (0.2 eV and 25%, with differences under 50% off and 85% right in sign). RPBE met it. Trends between faces are barely tested. No measured case had a halogen, a precursor or a large ligand, or was on Mo or a silicide.", "In all 26 whole reactions that were checked against tabulated enthalpies (of metal halides, carbonyls and RuO₄), all four methods put the way from the gaseous precursor to the film too far uphill, by a mean 1.6 to 1.9 eV a molecule (47% to 57% of the mean size). Their spread doesn't show this error, and how it's shared among the steps is unknown.", "A random 162 steps were searched again on PET-MAD alone, about three times as hard and from another seed. In rev-vdW-DF2 its top was over 0.1 eV lower (about 14% of a typical barrier) in 24, and that much higher in 11. Only 10 of the lower ones were converged saddles that lead to the products, and those were at most 0.5 eV lower.", "As a test of the program alone, VASP made r²SCAN+rVV10 single points on the same structures for 1099 steps of smaller fragments without spin. Its barriers differed from our DFT code's by a mean 0.004 eV (0.6% of their mean size), and by at most 0.03."], "outcome": "The top is a saddle that was converged on DFT's forces, with a negative curvature along its mode. DFT relaxations from its two sides gave the structures before and after it. Those could stop at 0.05 eV/Å, so either may be a shelf and no true minimum.", "top_above_the_reactants_eV": {"r²SCAN+rVV10": 0.39, "RPBE": 0.54}, "reaction_energy_eV": {"rev-vdW-DF2": -0.74, "r²SCAN+rVV10": -0.88, "optB88-vdW": -0.68, "RPBE": -0.68, "range": "0.20 eV, 27% of their mean size (0.20 eV without RPBE)", "signs": "agree"}, "rates": {"about": "By transition-state theory, at kT/h over the highest in free energy of the top and the two sides, with no tunnelling, diffusion or count of equivalent paths. Where two fragments meet, a constant is per site, and is to be multiplied by both coverages. The adsorbate's atoms vibrate harmonically on a rigid slab, with imaginary modes and those under 50 cm⁻¹ raised to that, which understates the entropy of what is loosely bound.", "°C": [200, 300, 400], "forward": {"rev-vdW-DF2_zero_point_change_to_the_top_eV": -0.02, "rev-vdW-DF2_prefactor_over_the_top_at_300_°C_per_s": "2.3e+12", "log10_rate_constant_per_s": {"rev-vdW-DF2": [8.5, 9.2, 9.7], "r²SCAN+rVV10": [8.4, 9.1, 9.6], "optB88-vdW": [8.5, 9.2, 9.7], "RPBE": [6.8, 7.8, 8.5], "range": [1.7, 1.4, 1.2], "range_without_RPBE": [0.1, 0.1, 0.1]}}, "backward": {"rev-vdW-DF2_zero_point_change_to_the_top_eV": 0.0, "rev-vdW-DF2_prefactor_over_the_top_at_300_°C_per_s": "2.4e+12", "log10_rate_constant_per_s": {"rev-vdW-DF2": [0.5, 2.6, 4.0], "r²SCAN+rVV10": [-1.1, 1.3, 2.9], "optB88-vdW": [1.0, 3.0, 4.4], "RPBE": [-0.6, 1.7, 3.3], "range": [2.1, 1.7, 1.5], "range_without_RPBE": [2.1, 1.7, 1.5]}}}, "in_rev-vdW-DF2": {"apart": {"Mo(PF2)(PF3)2*": "Mo to 4 Mo; P to 1 Mo; F to 1 Mo; P to 4 Mo", "Mo(PF2)(PF3)*": "Mo to 4 Mo; P to 1 Mo; F to 1 Mo; P to 3 Mo", "PF3*": "F to 1 Mo; P to 2 Mo"}, "along_the_path": {"before": {"eV_against_the_top_on_the_structures_mesh": -0.01, "parting_Mo1–F6_Å": 2.23, "bonded": "Mo to 4 Mo; F to 1 Mo (×2); P to 2 Mo; P to 3 Mo"}, "top": {"eV_against_the_top_on_the_structures_mesh": 0.0, "parting_Mo1–F6_Å": 2.53, "bonded": "Mo to 4 Mo; P to 2 Mo; P to 3 Mo; F to 1 Mo"}, "after": {"eV_against_the_top_on_the_structures_mesh": -0.25, "parting_Mo1–F6_Å": 4.44, "bonded": "Mo to 4 Mo; F to 1 Mo (×2); P to 2 Mo; P to 3 Mo"}}, "at_the_top": {"bonds_to_the_slab_Å": {"Mo1–Mo(s)": [2.42, 2.51, 2.84, 3.46], "P7–Mo(s)": [2.34, 3.12], "P11–Mo(s)": [2.38, 2.42, 2.83], "F12–Mo(s)": [2.45]}, "own_bonds_Å": {"Mo1–P3": 2.33, "F2–P3": 1.59, "P3–F4": 1.61, "P3–F5": 1.6, "Mo1–F6": 2.53, "F6–P7": 1.69, "P7–F8": 1.61, "P7–F9": 1.59, "Mo1–P11": 2.96, "F10–P11": 1.61, "P11–F12": 1.7}, "bader_charge_e": -1.19, "bader_charges_e": {"Mo1": 0.37, "F2": -0.81, "P3": 2.04, "F4": -0.82, "F5": -0.79, "F6": -0.81, "P7": 1.92, "F8": -0.81, "F9": -0.79, "F10": -0.79, "P11": 0.9, "F12": -0.8}, "work_function_eV": {"clean": 4.84, "with_it": 5.17}, "d_band_centre_of_the_bonded_atoms_when_clean_eV": -0.2, "largest_move_of_a_slab_atom_Å": 0.13, "wavenumbers_cm-1": "35i 30 31 49 54 64 73 94 103 122 128 144 167 174 182 187 188 196 214 245 272 310 317 341 344 364 464 469 514 563 712 739 741 761 766 792", "structure_Å": "Mo1 0.00 0.00 1.96; F2 0.16 3.37 3.06; P3 -0.62 1.98 3.02; F4 -2.10 2.59 2.84; F5 -0.71 1.83 4.61; F6 0.68 -2.18 3.04; P7 1.68 -3.35 2.33; F8 0.79 -4.57 2.88; F9 2.69 -3.35 3.56; F10 3.04 -0.46 3.45; P11 2.96 0.06 1.92; F12 3.09 1.68 2.40; Mo(s) -1.33 -0.56 0.01; Mo(s) -2.13 2.01 0.11; Mo(s) 1.54 -0.46 0.03; Mo(s) 0.55 2.04 0.06; Mo(s) -0.35 -3.06 -0.01; Mo(s) 2.37 -3.14 0.11; Mo(s) 4.32 -0.55 0.07; Mo(s) 3.32 2.10 -0.01"}}, "notes": ["Whatever has over nine atoms other than H is in a wider cell than the rest. Each energy is taken against its own cell's clean slab.", "Past the top further bonds part, to give Mo(PF3)* + PF3* + PF2*, so the path doesn't end at the equation's products, and any backward rate follows only from detailed balance."], "run_times": ["a search for a fragment's poses with the learned potential PET-MAD (112 atoms): 1,358 s on 16 vCPUs (AMD EPYC).", "a search for a step's saddles with the learned potential PET-MAD (112 atoms): 6,105 s on 16 vCPUs (AMD EPYC).", "rev-vdW-DF2 search for a saddle and its ends in our DFT code, with the learned potential PET-MAD choosing the steps, 3 runs (112 atoms): 2,104 to 5,319 s each on 16 vCPUs (AMD EPYC).", "rev-vdW-DF2 relaxation of a slab in our DFT code (100 atoms): 112 s on 16 vCPUs (AMD EPYC).", "rev-vdW-DF2 single point on a slab in our DFT code, with a search for lower electronic states, 3 runs (100 to 112 atoms): 64 to 849 s each on 16 vCPUs (AMD EPYC).", "r²SCAN+rVV10 single point on a slab in our DFT code, with a search for lower electronic states, 2 runs (100 to 112 atoms): 253 to 385 s each on 16 vCPUs (AMD EPYC).", "optB88-vdW single point on a slab in our DFT code, with a search for lower electronic states, 2 runs (100 to 112 atoms): 78 to 109 s each on 16 vCPUs (AMD EPYC).", "RPBE single point on a slab in our DFT code, with a search for lower electronic states, 2 runs (100 to 112 atoms): 63 to 140 s each on 16 vCPUs (AMD EPYC).", "searches for saddles and their ends with a learned potential, and not DFT (112 atoms): 28 s on one shared H100.", "rev-vdW-DF2 relaxation of a held top in our DFT code, with the learned potential PET-MAD choosing the steps (112 atoms): 216 s on 16 vCPUs (AMD EPYC).", "rev-vdW-DF2 force constants of an adsorbate by finite differences in our DFT code, 2 runs (112 atoms): 1,700 to 1,701 s each on 16 vCPUs (AMD EPYC)."]}